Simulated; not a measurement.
{"formula": "RbMnO4", "space_group": "Pnma", "property": "electric field gradients and quadrupole couplings", "method": {"name": "r²SCAN", "program": "dft", "known_error": "In our tests on 74 crystals, 83 quadrupole couplings of various elements lay typically 10% from the measured ones, and within 25% four times in five, though small ones can be far off."}, "notes": ["The gradients are for atoms at rest. Vzz is the tensor's principal value of largest size. A coupling is the size of eQVzz/h, for the isotope's tabulated quadrupole moment Q (Stone, IAEA, INDC(NDS)-0833, 2021). A site's number counts its element's sites in the structure's order.", "The remaining notes are on the crystal's structure and ground state.", "The gap in r²SCAN is typically 20 to 30% too narrow, by our tests."], "caution": "Some of these results are doubtful; see the notes after them.", "values": {"sites": {"Rb": {"Vzz_1e21_V_per_m2": 2.44, "asymmetry": 0.85, "isotope": "87Rb", "quadrupole_coupling_size_MHz": 7.89, "highest_NQR_line_MHz": 4.4}, "Mn": {"Vzz_1e21_V_per_m2": -0.55, "asymmetry": 0.25, "Vzz_axis": "at 27° to its shortest bond (to O)", "isotope": "55Mn", "quadrupole_coupling_size_MHz": 4.35, "highest_NQR_line_MHz": 1.29}, "O1": {"Vzz_1e21_V_per_m2": 4.76, "asymmetry": 0.1, "isotope": "17O", "quadrupole_coupling_size_MHz": 2.95, "highest_NQR_line_MHz": 0.882}, "O2": {"Vzz_1e21_V_per_m2": 4.89, "asymmetry": 0.11, "isotope": "17O", "quadrupole_coupling_size_MHz": 3.03, "highest_NQR_line_MHz": 0.906}, "O3": {"Vzz_1e21_V_per_m2": 5.23, "asymmetry": 0.15, "isotope": "17O", "quadrupole_coupling_size_MHz": 3.24, "highest_NQR_line_MHz": 0.967}}}, "structure": {"cell": {"a": 9.574, "b": 5.62, "c": 7.626}, "sites": [["Rb", "4c", 0.1904, 0.25, 0.1513], ["Mn", "4c", 0.0467, 0.25, 0.7058], ["O", "4c", 0.1427, 0.25, 0.5354], ["O", "4c", 0.3855, 0.25, 0.8469], ["O", "8d", 0.0795, 0.0185, 0.8203]], "relaxed_in": "r²SCAN", "starting_structure": "a measured one from the Crystallography Open Database"}, "ground_state": {"method": "r²SCAN", "program": "dft", "energy_above_hull_meV_per_atom": 12, "magnetic_order": "none"}, "notes_on_the_results": {"notes": ["By Löwdin's projections, Mn's d orbitals hold 5.17 electrons, and dxy + dx²−y² − (dxz + dyz)/2 − dz² is 0.00, with z along the axis of Vzz. These counts move charge from anions to cations, so they compare only between sites with like neighbours, and to about 0.03 electron. A positive imbalance makes Vzz more positive, but uneven p orbitals, which aren't counted, often outweigh it.", "Where the asymmetry is near 1, Vzz's sign and axis say little."]}, "run_times": {"this_property": ["r²SCAN single point with electric field gradients (24 atoms, 90 k-points): 26 s on 4 vCPUs (AMD EPYC).", "r²SCAN single point (24 atoms, 90 k-points): 42 s on 4 vCPUs (AMD EPYC).", "Together these used 4.5 vCPU-minutes."]}}